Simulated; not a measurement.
{"formula": "MnFeAl2", "space_group": "I4/mmm", "property": "optical response and colour of a metal", "method": {"name": "r²SCAN", "program": "dft", "known_error": "In our tests on 21 metals, its reflectance near 633 nm missed the measured one by 4 percentage points in the median, but by 19 to 28 in copper, TiN and AuAl₂, and in an earlier test by 38 in VN."}, "notes": ["The spectrum is that of independent particles, without local fields or spin–orbit coupling. The free electrons' damping isn't calculated, but taken as 0.1 eV. The transitions between bands are smeared by 0.1 eV, and their lifetimes, which would smooth peaks and dips, are left out.", "A reflectance is a flat surface's at normal incidence, and the colour is that of its mirror reflection in daylight. They and ε are means over polarisations. The film is free-standing and has that mean ε, and the sunlight is AM1.5G. The sphere is far smaller than the wavelength, and a value for a range is a mean over photon energy. The dip is the lowest clear local minimum from 390 to 750 nm, and its place is only rough.", "These are the figures of the magnetic order that is given, and can change much with that order. The plasma energy and colour can be far off if the moments are false.", "The lowest plasmon is taken as the first energy at which ε₁ rises through zero with an ε₂ under 2, or under 5 if that zero is sharp. The strongest peak of energy loss can lie far higher. Over 8 eV ε₁ often grazes zero, so the plasmon can be many eV wide, and another zero could have counted. Its energy hasn't been tested against measurement.", "The remaining notes are on the crystal's structure and ground state.", "r²SCAN can give a metal moments that are too large, or that the real one lacks, and can choose the wrong order."], "caution": "The crystal's structure or ground state is in some doubt; see the notes after the results.", "structure": {"cell": {"a": 3.808, "c": 7.378}, "sites": [["Mn", "2a", 0, 0, 0], ["Fe", "2b", 0, 0, 0.5], ["Al", "4d", 0, 0.5, 0.25]], "relaxed_in": "r²SCAN", "starting_structure": "a calculated one from the Alexandria database"}, "values": {"unscreened_plasma_energy_of_free_electrons_eV": 3.11, "polarisation_of_plasmon_and_onset": "none, as they are those of the mean ε", "lowest_plasmon_eV": 17.79, "interband_onset_eV": null, "reflectance_percent": {"450 nm": 50, "550 nm": 52, "633 nm": 54, "650 nm": 54}, "permittivity_at_633_nm": {"ε1": 2.5, "ε2": 22}, "dip_in_reflectance": {"wavelength_nm": 420, "reflectance_percent": 49}, "interband_ε2": {"0.5 eV": 58, "0.75 eV": 37, "1 eV": 35, "1.25 eV": 33, "1.5 eV": 31, "2 eV": 22, "3 eV": 16, "5 eV": 12}, "colour_CIELAB": {"L*": 78, "a*": 0, "b*": 3, "C*": 3}, "sunlight_absorbed_by_an_opaque_piece_percent": 44, "daylight_through_a_10_nm_film_percent": 22, "width_of_hyperbolic_range_eV": 0.0, "absorption_of_a_small_sphere_in_water_um2_per_um3": {"400 to 700 nm": 13, "700 to 1350 nm": 4.4}, "mean_interband_ε2_from_800_to_2500_nm": 36}, "ground_state": {"method": "r²SCAN", "program": "dft", "energy_above_hull_meV_per_atom": 0, "magnetic_order": "antiferromagnetic"}, "notes_on_the_results": {"notes": ["The free electrons' plasma energy is 3.11 eV (3.1 across c and 3.2 along c). The mean ε₁ first rises through zero at 0.38 eV, but with an ε₂ of 75 that is too damped to count as a plasmon. The lowest zero that is sharp, or has little loss, is the plasmon at 17.79 eV.", "Up to 8 eV, the mean ε₂ of the transitions between bands has local peaks of 64 at 0.4 eV and 12 at 5.0 eV. It is already over 1 at 0.3 eV, the lowest energy that is looked at, so no onset is given. A clear window, in which it stays under 1 just above the plasmon, is looked for only where the plasmon lies under 5 eV.", "At 633 nm, depending on the polarisation, it reflects 52% across c and 56% along c, a contrast of 3 points by the unrounded values.", "The absorption of a small sphere of it in water has no strong, clear peak between 0.5 and 5 eV, but rises to 41 μm² per μm³ by 5 eV. The sphere's plasmon needs ε₁ near −3.5 and a small ε₂.", "From 3.91 eV to 5.09 eV, ε₁ is negative for one polarisation and positive for another, and that is the widest of several such stretches. But to count as hyperbolic it has to be larger in size than ε₂ in both, and no such range is 0.05 eV wide. Within that stretch it comes nearest at 4.24 eV, where ε is 1.5 + 8.9i across c and −1.6 + 9.8i along c.", "The remaining notes are on the crystal's structure and ground state.", "The crystal's relaxation began in space group Fm-3m with 4 atoms in the primitive cell, and didn't keep that symmetry.", "Against the structure on which the magnetic orders were first compared, the lowest one's relaxation strains the crystal by up to 18.7%."]}, "run_times": {"this_property": ["r²SCAN single point with independent-particle optics (8 atoms, 810 k-points, 54 empty bands, k·p interpolation between the k-points, spin-polarised): 25 min on 4 vCPUs (AMD EPYC)."]}}